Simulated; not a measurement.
{"formula": "Rb3La3PaS8", "space_group": "R-3m", "property": "effective masses", "method": {"name": "r²SCAN+rVV10 without spin–orbit coupling or phonons, as the bare bands' conductivity masses, averaged over each edge's carriers at 300 K", "program": "The DFT code and BoltzTraP2 26.3.1", "known_error": "We have no test on magnets or on bands as narrow as its holes', whose masses depend strongly on the functional, and whose real carriers often hop as small polarons."}, "notes": ["A carrier's mass is the harmonic mean over directions.", "The distance to the next band is the least at one k-point, among the states within 0.1 eV of the edge.", "A density-of-states mass is that of one band with both spins which would hold as many carriers.", "The moments are held in their order, which a real crystal may have lost at 300 K. Another order, even of nearly the same energy, can halve or double a heavy mass.", "Values are capped at 50 mₑ. A heavier mass is only rough, and the interpolation's noise can make it far too light.", "In reality an actinide's 5f bands are much changed by spin–orbit coupling and by correlation, which are left out, so the figures for any edge that is made of them are only a rough guide.", "The remaining notes are on the crystal's structure and ground state.", "Few compounds of Pa have been made, so a missing competing phase is likelier than usual.", "A partly filled 5f shell has several states in r²SCAN, and a calculation can end in one that is up to 0.1 eV per atom above the lowest, with another gap and another ranking of the magnetic orders.", "r²SCAN puts the filled 5f levels of protactinium too high and the empty ones too low, so the real gap may be much wider than r²SCAN's.", "With spin–orbit coupling a gap in r²SCAN+rVV10 is usually too narrow, so it needn't be nearer the real one than the gap without.", "r²SCAN+rVV10 can choose the wrong magnetic order, or give one to a crystal that really has none."], "caution": "Some of these results are doubtful; see the notes after them.", "values": {"electron_mass_mₑ": 1.2, "electron_masses_by_direction_mₑ": {"in the ab plane": 1.2, "along c": 1.1}, "electron_density_of_states_mass_mₑ": 0.67, "effective_density_of_conduction_states_at_300_K_per_cm3": 1.4e+19, "conduction_bottom_at": "Γ", "distance_to_the_next_conduction_band_of_its_spin_eV": 0.24, "distance_to_the_conduction_bottom_of_the_other_spin_eV": 0.08, "hole_mass_mₑ": "over 50", "hole_masses_by_direction_mₑ": {"in the ab plane": "over 50", "along c": "over 50"}, "hole_density_of_states_mass_mₑ": 9.0, "effective_density_of_valence_states_at_300_K_per_cm3": 6.8e+20, "valence_top_at": "Γ", "distance_to_the_next_valence_band_of_its_spin_eV": 2.33, "distance_to_the_valence_top_of_the_other_spin_eV": 2.38}, "structure": {"cell": {"a": 8.488, "c": 23.026}, "sites": [["Rb", "9d", 0.5, 0, 0.5], ["La", "9e", 0.5, 0, 0], ["Pa", "3a", 0, 0, 0], ["S", "6c", 0, 0, 0.2669], ["S", "18h", 0.1585, 0.8415, 0.0638]], "relaxed_in": "r²SCAN+rVV10", "starting_structure": "a calculated one from the Alexandria database"}, "ground_state": {"method": "r²SCAN+rVV10", "program": "dft", "energy_above_hull_meV_per_atom": 28, "magnetic_order": "ferromagnetic", "kind_of_order_is_decided_in_this_method": false}, "notes_on_the_results": {"notes": ["Holes, whose edge lies at Γ: 70 mₑ in the ab plane and 160 along c, with a harmonic mean of 86. Their density-of-states mass, that of one band with both spins which would hold as many carriers as all their valleys do, is 9.05 mₑ. At the edge's own wavevector, the next band of its spin lies 2.45 eV lower. Among the states within 0.1 eV of the edge, that vertical distance falls to about 2.33 eV. The other spin's edge lies about 2.38 eV lower.", "The gap of these bands, 0.57 eV, is well under HSE06's, 1.83, so their edges may be other states than the real ones, or have other shapes.", "The remaining notes are on the crystal's structure and ground state.", "The ground state's moments on protactinium are the spins alone, without the orbital moments that spin–orbit coupling brings. The real moments on protactinium, and their order, may be quite different, or they may vanish.", "The magnetic order is undecided, since the lowest states are too close to rank with confidence. The spins lie 8.5 Å or more apart and hardly couple, so they would be paramagnetic at all but the lowest temperatures.", "The gap depends on the order: in r²SCAN+rVV10 and on the same k-points, another state, with opposed spins and no net moment, has a gap that is 0.05 eV wider."]}, "run_times": {"this_property": ["r²SCAN+rVV10 single point with band energies, 5 runs (15 atoms, 128 k-points, spin-polarised): from 26 s (bands at 22 k-points) to 89 s (bands at 320 k-points) on 16 vCPUs, summing to 4.2 min.", "BoltzTraP2, band interpolation and Boltzmann transport (15 atoms, 7 bands, 93 irreducible k-points): 3 s on 4 vCPUs (AMD EPYC).", "Together these used 67 vCPU-minutes."]}}